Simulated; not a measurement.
{"series": "surface segregation, as the face changes (dopant: Bi; crystal: Si; cover: none)", "what_changes": "the face", "about": "These values are gathered from the members' own records, and the series may have further members that aren't given here. A pair of members is compared in the methods that have both. The methods disagree on it if two put it in opposite orders, each by more than any stated margin, and it's otherwise too close to tell if one is within that margin. Signs are counted likewise. A percentage is null where the mean size is within the margin. Agreement between methods doesn't show that they're right.", "quantities": [{"quantity": "the segregation energy from a deep layer to the lowest site in the outermost layer of the atoms that it replaces, with any cover left in place, in eV", "methods_and_checks": ["Plane-wave PAW DFT on slabs in the DFT code, with no zero-point terms. The structures were relaxed with r²SCAN+rVV10, and any other method is a single point on those. This sort of step missed our check against measurements. Against 6 measured segregation enthalpies on Si(001) and Ge(001), r²SCAN+rVV10 was off by 0.29 eV on average (53% of their mean size), and too low in 4. On the same structures the error was 0.30 eV (53%) in HSE06-D3(BJ), 0.26 eV (47%) in rev-vdW-DF2, 0.28 eV (51%) in RPBE. Of 9 differences over 0.3 eV between those cases, r²SCAN+rVV10 had the right sign in 8, and was off by 0.39 eV (72%) on average. The references are all one laboratory's, from growth that may not have reached equilibrium, and no compound was checked. RPBE has no dispersion term, so can put a state that dispersion binds, as it does a large adsorbed molecule, far too high. The methods' agreement is therefore also counted without it. "], "members": [{"member": "(001)-2×1", "note": "Its own record lists a doubt. Its deep reference's carrier lies at the surface, so the value depends on that depth. The program warned of one of its states in HSE06-D3(BJ).", "r²SCAN+rVV10": -2.27, "HSE06-D3(BJ)": -2.14, "rev-vdW-DF2": -2.12, "RPBE": -2.2}, {"member": "(001)-2×1 in a cell of four dimers", "note": "Its own record lists a doubt.", "r²SCAN+rVV10": -2.28, "HSE06-D3(BJ)": -2.12, "rev-vdW-DF2": -2.21, "RPBE": -2.25}, {"member": "(111)-2×2 with adatoms", "note": "Its own record lists a doubt. Its deep reference's carrier lies at the surface, so the value depends on that depth.", "r²SCAN+rVV10": -2.24, "HSE06-D3(BJ)": -2.04, "rev-vdW-DF2": -2.27, "RPBE": -2.32}], "agreement": {"margin": 0.03, "all methods but RPBE": {"on_each_member's_sign": {"agree": 3, "disagree": 0}, "on_each_pair's_order": {"agree": 0, "disagree": 2, "too_close_to_tell": 1}}, "all methods": {"on_each_member's_sign": {"agree": 3, "disagree": 0}, "on_each_pair's_order": {"agree": 0, "disagree": 2, "too_close_to_tell": 1}}, "HSE06-D3(BJ) against r²SCAN+rVV10": {"on_each_member's_sign": {"agree": 3, "disagree": 0}, "on_each_pair's_order": {"agree": 1, "disagree": 0, "too_close_to_tell": 2}, "mean_difference": 0.163, "mean_absolute_difference_as_percent_of_the_mean_size": 7.2, "mean_absolute_difference_in_changes_between_members_as_percent_of_their_mean_size": null}, "rev-vdW-DF2 against r²SCAN+rVV10": {"on_each_member's_sign": {"agree": 3, "disagree": 0}, "on_each_pair's_order": {"agree": 0, "disagree": 1, "too_close_to_tell": 2}, "mean_difference": 0.0633, "mean_absolute_difference_as_percent_of_the_mean_size": 3.7, "mean_absolute_difference_in_changes_between_members_as_percent_of_their_mean_size": null}, "RPBE against r²SCAN+rVV10": {"on_each_member's_sign": {"agree": 3, "disagree": 0}, "on_each_pair's_order": {"agree": 0, "disagree": 1, "too_close_to_tell": 2}, "mean_difference": 0.00667, "mean_absolute_difference_as_percent_of_the_mean_size": 2.7, "mean_absolute_difference_in_changes_between_members_as_percent_of_their_mean_size": null}}}, {"quantity": "the segregation energy from a deep layer to the lowest site in the second outermost layer of the atoms that it replaces, with any cover left in place, in eV", "methods_and_checks": ["Plane-wave PAW DFT on slabs in the DFT code, with no zero-point terms. The structures were relaxed with r²SCAN+rVV10, and any other method is a single point on those. This sort of step missed our check against measurements. Against 6 measured segregation enthalpies on Si(001) and Ge(001), r²SCAN+rVV10 was off by 0.29 eV on average (53% of their mean size), and too low in 4. On the same structures the error was 0.30 eV (53%) in HSE06-D3(BJ), 0.26 eV (47%) in rev-vdW-DF2, 0.28 eV (51%) in RPBE. Of 9 differences over 0.3 eV between those cases, r²SCAN+rVV10 had the right sign in 8, and was off by 0.39 eV (72%) on average. The references are all one laboratory's, from growth that may not have reached equilibrium, and no compound was checked. RPBE has no dispersion term, so can put a state that dispersion binds, as it does a large adsorbed molecule, far too high. The methods' agreement is therefore also counted without it. "], "members": [{"member": "(001)-2×1", "note": "Its own record lists a doubt. Its deep reference's carrier lies at the surface, so the value depends on that depth. The program warned of one of its states in HSE06-D3(BJ).", "r²SCAN+rVV10": -0.63, "HSE06-D3(BJ)": -0.59, "rev-vdW-DF2": -0.61, "RPBE": -0.65}, {"member": "(001)-2×1 in a cell of four dimers", "note": "Its own record lists a doubt.", "r²SCAN+rVV10": -0.76, "HSE06-D3(BJ)": -0.68, "rev-vdW-DF2": -0.8, "RPBE": -0.81}, {"member": "(111)-2×2 with adatoms", "note": "Its own record lists a doubt. Its deep reference's carrier lies at the surface, so the value depends on that depth.", "r²SCAN+rVV10": -2.0, "HSE06-D3(BJ)": -1.76, "rev-vdW-DF2": -1.94, "RPBE": -1.98}], "agreement": {"margin": 0.03, "all methods but RPBE": {"on_each_member's_sign": {"agree": 3, "disagree": 0}, "on_each_pair's_order": {"agree": 3, "disagree": 0}}, "all methods": {"on_each_member's_sign": {"agree": 3, "disagree": 0}, "on_each_pair's_order": {"agree": 3, "disagree": 0}}, "HSE06-D3(BJ) against r²SCAN+rVV10": {"on_each_member's_sign": {"agree": 3, "disagree": 0}, "on_each_pair's_order": {"agree": 3, "disagree": 0}, "mean_difference": 0.12, "mean_absolute_difference_as_percent_of_the_mean_size": 10.6, "mean_absolute_difference_in_changes_between_members_as_percent_of_their_mean_size": 14.6}, "rev-vdW-DF2 against r²SCAN+rVV10": {"on_each_member's_sign": {"agree": 3, "disagree": 0}, "on_each_pair's_order": {"agree": 3, "disagree": 0}, "mean_difference": 0.0133, "mean_absolute_difference_as_percent_of_the_mean_size": 3.5, "mean_absolute_difference_in_changes_between_members_as_percent_of_their_mean_size": 7.3}, "RPBE against r²SCAN+rVV10": {"on_each_member's_sign": {"agree": 3, "disagree": 0}, "on_each_pair's_order": {"agree": 3, "disagree": 0}, "mean_difference": -0.0167, "mean_absolute_difference_as_percent_of_the_mean_size": 2.7, "mean_absolute_difference_in_changes_between_members_as_percent_of_their_mean_size": 5.1}}}]}